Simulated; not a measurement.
{"material": "amorphous Hf₀.₇Si₀.₃O₁.₄₅N₀.₃₆ on 4H-SiC", "family": "amorphous insulators on GaN and silicon carbide", "design": {"channel": "4H-SiC", "host": "Hf", "guest": "Si", "share": 0.3, "nitrogen": 0.2}, "what": "one periodic stack of amorphous Hf₀.₇Si₀.₃O₁.₄₅N₀.₃₆ and 4H-SiC(0001), with two interfaces", "formula": "Hf26C120H24N16O62Si131", "method": "Quenched from the melt with the learned potential PET-MAD, and partly relaxed in r²SCAN with the channel's inner planes held. The barriers use this stack's line-up, HSE06 edges for the channel, and dielectric-dependent PBE0 edges for the vibrating glass. The channel is two mirrored halves, whose backs are capped with hydrogen and face each other across a gap.", "check_against_measurements": {"summary": "Barriers for holes were compared with 18 photoemission values from three groups, mostly of simple oxides on GaN. A change of insulator within one group's values was 0.63 eV off, against 1.03 eV for predicting no change, but among the metal oxides alone it was hardly better than predicting no change. Barriers for electrons failed the same check (1.6 eV off, no better than no change), and oxynitrides, the interface's own dipole and the other properties are unchecked.", "properties": {"barrier for holes": {"bar": "missed, with an error in a change of 0.63 eV, where 0.5 was allowed and predicting no change gives 1.03", "least_change_taken_as_resolved": "0.65 eV"}}, "failed": {"barrier for electrons": "an error in a change of 1.63 eV, against a bar of 0.50 and 1.60 for predicting no change"}}, "known_limit": "Against 12 measured cases on GaN and SiC, ten of this method's conduction edges were within about 0.8 eV, as often high as low. MgO's was about 3 eV too low, and that of an oxide of Al and Ti 1.5 eV too high. So a change in the barrier for electrons between insulators was no better than predicting none.", "caveats": ["By our own rule, a cell is partly crystallised if its cations' strongest Bragg peak is over half a perfect crystal's. Glassy ones have 0.15 to 0.4 of it, and some lie between.", "The hybrid's gaps of these glasses can miss those of real films by about 2 eV either way. Silica's is 9.9 eV against a measured 8.9 (Afanas'ev and Stesmans, 2000), and MgO's barriers on GaN are 2.3 eV for holes and 0.1 for electrons, against a measured 1.2 and 2.8 (Supardan and colleagues, 2019)."], "against_photoemission": "This very pair wasn't compared. In the check's HfO₂ on 4H-SiC, the insulator's conduction edge over the channel's valence edge is 0.23 eV above one group's measured value, and the barrier for holes is 0.57 eV above one group's measured value. Nitrogen moves the valence edge, and this design may miss by another amount.", "quench_ps": 13.8, "partly_crystallised": false, "strongest_bragg_peak_of_the_cations": 0.203, "barriers_ev": {"electrons": 0.87, "holes": 1.258}, "r2scan_gap_at_one_k_point_ev": 2.071, "largest_force_left_ev_angstrom": 0.113, "structure_from_learned_potential": {"lattice_angstrom": [[9.228, 5.328, 0.0], [-9.228, 5.328, 0.0], [0.0, 0.0, 45.283]], "sites_fractional": [["Si", 0.0042, 0.5075, 0.6065], ["Si", 0.1647, 0.842, 0.6056], ["Si", 0.9947, 0.9992, 0.6047], ["Si", 0.1676, 0.339, 0.6051], ["Si", 0.332, 0.6743, 0.6055], ["Si", 0.3292, 0.1712, 0.6048], ["Si", 0.4994, 0.5022, 0.6034], ["Si", 0.667, 0.8302, 0.606], ["Si", 0.5006, 0.0015, 0.6039], ["Si", 0.661, 0.3308, 0.6054], ["Si", 0.8328, 0.6672, 0.6053], ["Si", 0.8351, 0.1712, 0.6068], ["C", 0.1661, 0.6732, 0.5916], ["C", 0.3338, 0.0054, 0.5918], ["C", 0.1628, 0.1686, 0.5912], ["C", 0.3331, 0.5068, 0.5913], ["C", 0.5007, 0.8345, 0.5917], ["C", 0.4976, 0.3343, 0.5905], ["C", 0.6672, 0.6665, 0.5908], ["C", 0.8302, 0.0021, 0.5921], ["C", 0.6677, 0.1679, 0.5915], ["C", 0.833, 0.499, 0.5931], ["C", 0.9976, 0.8348, 0.5908], ["C", 0.0008, 0.3389, 0.5924], ["Si", 0.1663, 0.6675, 0.5497], ["Si", 0.3332, 0.0011, 0.5496], ["Si", 0.1659, 0.1669, 0.5495], ["Si", 0.3331, 0.5015, 0.5495], ["Si", 0.5001, 0.8331, 0.5497], ["Si", 0.4995, 0.3331, 0.5492], ["Si", 0.6669, 0.6667, 0.5494], ["Si", 0.8326, 0.0005, 0.55], ["Si", 0.6672, 0.1668, 0.5497], ["Si", 0.8335, 0.4996, 0.5502], ["Si", 0.9996, 0.8335, 0.5495], ["Si", 0.0001, 0.3345, 0.55], ["C", 0.1667, 0.5, 0.5358], ["C", 0.3333, 0.8333, 0.5358], ["C", 0.1667, 1.0, 0.5358], ["C", 0.3333, 0.3333, 0.5358], ["C", 0.5, 0.6667, 0.5358], ["C", 0.5, 0.1667, 0.5358], ["C", 0.6667, 0.5, 0.5358], ["C", 0.8333, 0.8333, 0.5358], ["C", 0.6667, 1.0, 0.5358], ["C", 0.8333, 0.3333, 0.5358], ["C", 0.0, 0.6667, 0.5358], ["C", 0.0, 0.1667, 0.5358], ["Si", 0.1667, 0.5, 0.494], ["Si", 0.3333, 0.8333, 0.494], ["Si", 0.1667, 1.0, 0.494], ["Si", 0.3333, 0.3333, 0.494], ["Si", 0.5, 0.6667, 0.494], ["Si", 0.5, 0.1667, 0.494], ["Si", 0.6667, 0.5, 0.494], ["Si", 0.8333, 0.8333, 0.494], ["Si", 0.6667, 1.0, 0.494], ["Si", 0.8333, 0.3333, 0.494], ["Si", 0.0, 0.6667, 0.494], ["Si", 0.0, 0.1667, 0.494], ["C", 0.1667, 0.6667, 0.48], ["C", 0.3333, 0.0, 0.48], ["C", 0.1667, 0.1667, 0.48], ["C", 0.3333, 0.5, 0.48], ["C", 0.5, 0.8333, 0.48], ["C", 0.5, 0.3333, 0.48], ["C", 0.6667, 0.6667, 0.48], ["C", 0.8333, 0.0, 0.48], ["C", 0.6667, 0.1667, 0.48], ["C", 0.8333, 0.5, 0.48], ["C", 0.0, 0.8333, 0.48], ["C", 0.0, 0.3333, 0.48], ["Si", 0.1667, 0.6667, 0.4384], ["Si", 0.3333, 0.0, 0.4384], ["Si", 0.1667, 0.1667, 0.4384], ["Si", 0.3333, 0.5, 0.4384], ["Si", 0.5, 0.8333, 0.4384], ["Si", 0.5, 0.3333, 0.4384], ["Si", 0.6667, 0.6667, 0.4384], ["Si", 0.8333, 0.0, 0.4384], ["Si", 0.6667, 0.1667, 0.4384], ["Si", 0.8333, 0.5, 0.4384], ["Si", 0.0, 0.8333, 0.4384], ["Si", 0.0, 0.3333, 0.4384], ["C", 1.0, 0.5, 0.4246], ["C", 0.1667, 0.8333, 0.4246], ["C", 0.0, 0.0, 0.4246], ["C", 0.1667, 0.3333, 0.4246], ["C", 0.3333, 0.6667, 0.4246], ["C", 0.3333, 0.1667, 0.4246], ["C", 0.5, 0.5, 0.4246], ["C", 0.6667, 0.8333, 0.4246], ["C", 0.5, 1.0, 0.4246], ["C", 0.6667, 0.3333, 0.4246], ["C", 0.8333, 0.6667, 0.4246], ["C", 0.8333, 0.1667, 0.4246], ["Si", 1.0, 0.5, 0.3828], ["Si", 0.1667, 0.8333, 0.3828], ["Si", 0.0, 0.0, 0.3828], ["Si", 0.1667, 0.3333, 0.3828], ["Si", 0.3333, 0.6667, 0.3828], ["Si", 0.3333, 0.1667, 0.3828], ["Si", 0.5, 0.5, 0.3828], ["Si", 0.6667, 0.8333, 0.3828], ["Si", 0.5, 1.0, 0.3828], ["Si", 0.6667, 0.3333, 0.3828], ["Si", 0.8333, 0.6667, 0.3828], ["Si", 0.8333, 0.1667, 0.3828], ["C", 0.1667, 0.6667, 0.3688], ["C", 0.3333, 0.0, 0.3688], ["C", 0.1667, 0.1667, 0.3688], ["C", 0.3333, 0.5, 0.3688], ["C", 0.5, 0.8333, 0.3688], ["C", 0.5, 0.3333, 0.3688], ["C", 0.6667, 0.6667, 0.3688], ["C", 0.8333, 0.0, 0.3688], ["C", 0.6667, 0.1667, 0.3688], ["C", 0.8333, 0.5, 0.3688], ["C", 0.0, 0.8333, 0.3688], ["C", 0.0, 0.3333, 0.3688], ["H", 0.1667, 0.6667, 0.3452], ["H", 0.3333, 0.0, 0.3452], ["H", 0.1667, 0.1667, 0.3452], ["H", 0.3333, 0.5, 0.3452], ["H", 0.5, 0.8333, 0.3452], ["H", 0.5, 0.3333, 0.3452], ["H", 0.6667, 0.6667, 0.3452], ["H", 0.8333, 0.0, 0.3452], ["H", 0.6667, 0.1667, 0.3452], ["H", 0.8333, 0.5, 0.3452], ["H", 0.0, 0.8333, 0.3452], ["H", 0.0, 0.3333, 0.3452], ["Si", 0.9981, 0.4996, 0.9996], ["Si", 0.1659, 0.8295, 0.9977], ["Si", 0.9971, 0.9996, 0.9971], ["Si", 0.1607, 0.328, 0.9995], ["Si", 0.3354, 0.6671, 0.9984], ["Si", 0.3317, 0.1652, 0.9993], ["Si", 0.4993, 0.4989, 0.001], ["Si", 0.6677, 0.8323, 0.9999], ["Si", 0.4967, 0.9952, 0.9997], ["Si", 0.6659, 0.3362, 0.0016], ["Si", 0.8358, 0.6676, 0.0022], ["Si", 0.8305, 0.1636, 0.0014], ["C", 0.1676, 0.6648, 0.0131], ["C", 0.3312, 0.9972, 0.0127], ["C", 0.1661, 0.1659, 0.0133], ["C", 0.3299, 0.4978, 0.0125], ["C", 0.4996, 0.8319, 0.0136], ["C", 0.4982, 0.3316, 0.0146], ["C", 0.6669, 0.6656, 0.0144], ["C", 0.8315, 0.9981, 0.0144], ["C", 0.663, 0.1657, 0.0129], ["C", 0.8329, 0.4984, 0.015], ["C", 0.0029, 0.8359, 0.0131], ["C", 0.9984, 0.3334, 0.0136], ["Si", 0.1671, 0.6665, 0.055], ["Si", 0.3322, 0.999, 0.055], ["Si", 0.1664, 0.1663, 0.055], ["Si", 0.3321, 0.4995, 0.0551], ["Si", 0.4997, 0.8331, 0.0554], ["Si", 0.4994, 0.3329, 0.0559], ["Si", 0.667, 0.6668, 0.0559], ["Si", 0.8332, 0.9993, 0.0555], ["Si", 0.6657, 0.1662, 0.0555], ["Si", 0.8334, 0.4997, 0.0562], ["Si", 0.0012, 0.8348, 0.055], ["Si", 0.0004, 0.3337, 0.0555], ["C", 0.1667, 0.5, 0.0694], ["C", 0.3333, 0.8333, 0.0694], ["C", 0.1667, 1.0, 0.0694], ["C", 0.3333, 0.3333, 0.0694], ["C", 0.5, 0.6667, 0.0694], ["C", 0.5, 0.1667, 0.0694], ["C", 0.6667, 0.5, 0.0694], ["C", 0.8333, 0.8333, 0.0694], ["C", 0.6667, 1.0, 0.0694], ["C", 0.8333, 0.3333, 0.0694], ["C", 0.0, 0.6667, 0.0694], ["C", 0.0, 0.1667, 0.0694], ["Si", 0.1667, 0.5, 0.1112], ["Si", 0.3333, 0.8333, 0.1112], ["Si", 0.1667, 1.0, 0.1112], ["Si", 0.3333, 0.3333, 0.1112], ["Si", 0.5, 0.6667, 0.1112], ["Si", 0.5, 0.1667, 0.1112], ["Si", 0.6667, 0.5, 0.1112], ["Si", 0.8333, 0.8333, 0.1112], ["Si", 0.6667, 1.0, 0.1112], ["Si", 0.8333, 0.3333, 0.1112], ["Si", 0.0, 0.6667, 0.1112], ["Si", 0.0, 0.1667, 0.1112], ["C", 0.1667, 0.6667, 0.1251], ["C", 0.3333, 0.0, 0.1251], ["C", 0.1667, 0.1667, 0.1251], ["C", 0.3333, 0.5, 0.1251], ["C", 0.5, 0.8333, 0.1251], ["C", 0.5, 0.3333, 0.1251], ["C", 0.6667, 0.6667, 0.1251], ["C", 0.8333, 0.0, 0.1251], ["C", 0.6667, 0.1667, 0.1251], ["C", 0.8333, 0.5, 0.1251], ["C", 0.0, 0.8333, 0.1251], ["C", 0.0, 0.3333, 0.1251], ["Si", 0.1667, 0.6667, 0.1668], ["Si", 0.3333, 0.0, 0.1668], ["Si", 0.1667, 0.1667, 0.1668], ["Si", 0.3333, 0.5, 0.1668], ["Si", 0.5, 0.8333, 0.1668], ["Si", 0.5, 0.3333, 0.1668], ["Si", 0.6667, 0.6667, 0.1668], ["Si", 0.8333, 0.0, 0.1668], ["Si", 0.6667, 0.1667, 0.1668], ["Si", 0.8333, 0.5, 0.1668], ["Si", 0.0, 0.8333, 0.1668], ["Si", 0.0, 0.3333, 0.1668], ["C", 1.0, 0.5, 0.1806], ["C", 0.1667, 0.8333, 0.1806], ["C", 0.0, 0.0, 0.1806], ["C", 0.1667, 0.3333, 0.1806], ["C", 0.3333, 0.6667, 0.1806], ["C", 0.3333, 0.1667, 0.1806], ["C", 0.5, 0.5, 0.1806], ["C", 0.6667, 0.8333, 0.1806], ["C", 0.5, 1.0, 0.1806], ["C", 0.6667, 0.3333, 0.1806], ["C", 0.8333, 0.6667, 0.1806], ["C", 0.8333, 0.1667, 0.1806], ["Si", 1.0, 0.5, 0.2224], ["Si", 0.1667, 0.8333, 0.2224], ["Si", 0.0, 0.0, 0.2224], ["Si", 0.1667, 0.3333, 0.2224], ["Si", 0.3333, 0.6667, 0.2224], ["Si", 0.3333, 0.1667, 0.2224], ["Si", 0.5, 0.5, 0.2224], ["Si", 0.6667, 0.8333, 0.2224], ["Si", 0.5, 1.0, 0.2224], ["Si", 0.6667, 0.3333, 0.2224], ["Si", 0.8333, 0.6667, 0.2224], ["Si", 0.8333, 0.1667, 0.2224], ["C", 0.1667, 0.6667, 0.2363], ["C", 0.3333, 0.0, 0.2363], ["C", 0.1667, 0.1667, 0.2363], ["C", 0.3333, 0.5, 0.2363], ["C", 0.5, 0.8333, 0.2363], ["C", 0.5, 0.3333, 0.2363], ["C", 0.6667, 0.6667, 0.2363], ["C", 0.8333, 0.0, 0.2363], ["C", 0.6667, 0.1667, 0.2363], ["C", 0.8333, 0.5, 0.2363], ["C", 0.0, 0.8333, 0.2363], ["C", 0.0, 0.3333, 0.2363], ["H", 0.1667, 0.6667, 0.26], ["H", 0.3333, 0.0, 0.26], ["H", 0.1667, 0.1667, 0.26], ["H", 0.3333, 0.5, 0.26], ["H", 0.5, 0.8333, 0.26], ["H", 0.5, 0.3333, 0.26], ["H", 0.6667, 0.6667, 0.26], ["H", 0.8333, 0.0, 0.26], ["H", 0.6667, 0.1667, 0.26], ["H", 0.8333, 0.5, 0.26], ["H", 0.0, 0.8333, 0.26], ["H", 0.0, 0.3333, 0.26], ["Si", 0.9624, 0.1445, 0.9487], ["Si", 0.9891, 0.6597, 0.9495], ["O", 0.6327, 0.3043, 0.6408], ["O", 0.3691, 0.3689, 0.6903], ["Hf", 0.5603, 0.681, 0.9314], ["O", 0.4825, 0.4842, 0.6395], ["O", 0.6692, 0.4757, 0.7433], ["O", 0.9881, 0.8204, 0.6965], ["Hf", 0.5101, 0.1495, 0.9348], ["Hf", 0.5615, 0.8744, 0.6712], ["Si", 0.6067, 0.2837, 0.8728], ["O", 0.5926, 0.7765, 0.7898], ["Si", 0.5538, 0.4173, 0.7156], ["Hf", 0.8297, 0.2037, 0.883], ["Hf", 0.5642, 0.9381, 0.7752], ["N", 0.9898, 0.0152, 0.9606], ["N", 0.4088, 0.2954, 0.7381], ["N", 0.6611, 0.2185, 0.9023], ["Si", 0.1723, 0.701, 0.6561], ["O", 0.5693, 0.049, 0.6937], ["O", 0.3961, 0.8114, 0.7509], ["O", 0.9359, 0.1717, 0.915], ["O", 0.378, 0.5146, 0.9133], ["O", 0.7747, 0.667, 0.8352], ["Hf", 0.2186, 0.455, 0.7896], ["O", 0.5174, 0.8317, 0.9082], ["O", 0.0174, 0.3607, 0.8658], ["O", 0.1435, 0.5815, 0.7631], ["O", 0.0161, 0.8628, 0.8673], ["N", 0.1565, 0.7998, 0.9595], ["O", 0.4967, 0.3275, 0.9212], ["O", 0.2026, 0.1812, 0.9031], ["Hf", 0.7894, 0.4751, 0.8268], ["O", 0.8526, 0.1902, 0.6429], ["O", 0.1609, 0.2576, 0.81], ["N", 0.5748, 0.131, 0.7513], ["O", 0.1897, 0.0533, 0.8366], ["N", 0.5015, 0.4956, 0.9633], ["N", 0.4311, 0.2079, 0.8619], ["Hf", 0.2966, 0.0782, 0.7455], ["O", 0.3752, 0.1558, 0.7883], ["Si", 0.06, 0.7394, 0.7163], ["Hf", 0.356, 0.2589, 0.8231], ["Hf", 0.1251, 0.5662, 0.8613], ["N", 0.0509, 0.302, 0.761], ["N", 0.8343, 0.2413, 0.7148], ["O", 0.4109, 0.9123, 0.8031], ["Si", 0.3388, 0.3534, 0.6552], ["O", 0.5006, 0.9975, 0.6409], ["O", 0.3207, 0.7007, 0.6428], ["O", 0.6343, 0.5653, 0.6952], ["Si", 0.6119, 0.4522, 0.9446], ["O", 0.6601, 0.3468, 0.9635], ["O", 0.9496, 0.5759, 0.7243], ["Hf", 0.241, 0.0522, 0.8811], ["O", 0.526, 0.7373, 0.8525], ["O", 0.9326, 0.945, 0.8139], ["O", 0.2008, 0.6037, 0.8179], ["O", 0.3052, 0.0558, 0.6983], ["Hf", 0.8802, 0.0748, 0.7227], ["O", 0.7434, 0.908, 0.698], ["Hf", 0.0022, 0.1067, 0.784], ["Hf", 0.3164, 0.7981, 0.9311], ["O", 0.9583, 0.6567, 0.9149], ["N", 0.1654, 0.8468, 0.6439], ["O", 0.721, 0.0078, 0.8664], ["O", 0.448, 0.7069, 0.6952], ["O", 0.8296, 0.6648, 0.6411], ["N", 0.6631, 0.8101, 0.6434], ["O", 0.1592, 0.8374, 0.7446], ["Hf", 0.7656, 0.7389, 0.6738], ["O", 0.9867, 0.5126, 0.9633], ["O", 0.3468, 0.1759, 0.9631], ["O", 0.7971, 0.0281, 0.7647], ["N", 0.185, 0.3503, 0.6431], ["N", 0.0566, 0.1572, 0.6933], ["O", 0.8391, 0.1697, 0.9655], ["Hf", 0.2194, 0.7692, 0.7882], ["O", 0.9889, 0.9854, 0.6407], ["O", 0.6806, 0.4617, 0.8718], ["O", 0.7134, 0.78, 0.8936], ["O", 0.6917, 0.588, 0.9226], ["Hf", 0.1315, 0.0101, 0.6714], ["N", 0.8173, 0.407, 0.7858], ["Si", 0.0348, 0.8995, 0.8313], ["O", 0.7198, 0.2782, 0.8472], ["Hf", 0.2978, 0.6362, 0.7245], ["O", 0.3529, 0.6779, 0.9617], ["O", 0.1795, 0.7185, 0.6932], ["O", 0.3463, 0.9908, 0.911], ["Hf", 0.5866, 0.653, 0.821], ["O", 0.336, 0.5053, 0.7508], ["Hf", 0.3062, 0.3313, 0.9333], ["Si", 0.6532, 0.1811, 0.7178], ["O", 0.0791, 0.8007, 0.8108], ["O", 0.957, 0.5875, 0.8558], ["Hf", 0.9372, 0.4133, 0.7503], ["O", 0.1371, 0.3087, 0.9618], ["N", 0.1082, 0.0867, 0.7491], ["O", 0.5798, 0.4071, 0.8118], ["O", 0.6015, 0.2943, 0.7004], ["Hf", 0.214, 0.3029, 0.7275], ["Hf", 0.4828, 0.1511, 0.6662], ["Hf", 0.0178, 0.3059, 0.6719], ["O", 0.0386, 0.535, 0.6445], ["Hf", 0.5944, 0.3188, 0.7722], ["O", 0.3901, 0.4773, 0.8157], ["Hf", 0.8291, 0.6674, 0.8839], ["Si", 0.6186, 0.8477, 0.8788], ["N", 0.3202, 0.1824, 0.6442], ["O", 0.8492, 0.6567, 0.9664], ["O", 0.1466, 0.4454, 0.7049], ["O", 0.4888, 0.9911, 0.9627], ["O", 0.6586, 0.8174, 0.9643], ["O", 0.2182, 0.6798, 0.8968]]}, "structure_after_r2scan": {"lattice_angstrom": [[9.228, 5.328, 0.0], [-9.228, 5.328, 0.0], [0.0, 0.0, 45.283]], "sites_fractional": [["Si", 0.0045, 0.5054, 0.6063], ["Si", 0.1646, 0.8394, 0.6055], ["Si", 0.9957, 0.9978, 0.6047], ["Si", 0.1664, 0.3359, 0.6049], ["Si", 0.3326, 0.6721, 0.6051], ["Si", 0.3299, 0.169, 0.6047], ["Si", 0.4989, 0.4999, 0.6036], ["Si", 0.6674, 0.8282, 0.6062], ["Si", 0.5007, 0.0001, 0.6038], ["Si", 0.6612, 0.3297, 0.6054], ["Si", 0.8326, 0.6657, 0.6054], ["Si", 0.8354, 0.1702, 0.6067], ["C", 0.1666, 0.6712, 0.5914], ["C", 0.3338, 0.0031, 0.5916], ["C", 0.1632, 0.1667, 0.591], ["C", 0.333, 0.5049, 0.5913], ["C", 0.5013, 0.8334, 0.5917], ["C", 0.498, 0.3333, 0.5904], ["C", 0.6667, 0.6645, 0.5909], ["C", 0.8308, 0.0007, 0.5922], ["C", 0.6678, 0.1668, 0.5915], ["C", 0.8333, 0.498, 0.5931], ["C", 0.9975, 0.833, 0.5908], ["C", 0.0006, 0.3374, 0.5921], ["Si", 0.1664, 0.6673, 0.5496], ["Si", 0.3332, 0.0008, 0.5496], ["Si", 0.1659, 0.1665, 0.5495], ["Si", 0.3331, 0.5013, 0.5496], ["Si", 0.5004, 0.833, 0.5497], ["Si", 0.4996, 0.333, 0.5493], ["Si", 0.6669, 0.6664, 0.5495], ["Si", 0.8326, 0.0001, 0.5501], ["Si", 0.6673, 0.1666, 0.5497], ["Si", 0.8335, 0.4993, 0.5502], ["Si", 0.9995, 0.8331, 0.5495], ["Si", 1.0, 0.3341, 0.55], ["C", 0.1667, 0.5, 0.5358], ["C", 0.3333, 0.8333, 0.5358], ["C", 0.1667, 1.0, 0.5358], ["C", 0.3333, 0.3333, 0.5358], ["C", 0.5, 0.6667, 0.5358], ["C", 0.5, 0.1667, 0.5358], ["C", 0.6667, 0.5, 0.5358], ["C", 0.8333, 0.8333, 0.5358], ["C", 0.6667, 1.0, 0.5358], ["C", 0.8333, 0.3333, 0.5358], ["C", 0.0, 0.6667, 0.5358], ["C", 0.0, 0.1667, 0.5358], ["Si", 0.1667, 0.5, 0.494], ["Si", 0.3333, 0.8333, 0.494], ["Si", 0.1667, 1.0, 0.494], ["Si", 0.3333, 0.3333, 0.494], ["Si", 0.5, 0.6667, 0.494], ["Si", 0.5, 0.1667, 0.494], ["Si", 0.6667, 0.5, 0.494], ["Si", 0.8333, 0.8333, 0.494], ["Si", 0.6667, 1.0, 0.494], ["Si", 0.8333, 0.3333, 0.494], ["Si", 0.0, 0.6667, 0.494], ["Si", 0.0, 0.1667, 0.494], ["C", 0.1667, 0.6667, 0.48], ["C", 0.3333, 0.0, 0.48], ["C", 0.1667, 0.1667, 0.48], ["C", 0.3333, 0.5, 0.48], ["C", 0.5, 0.8333, 0.48], ["C", 0.5, 0.3333, 0.48], ["C", 0.6667, 0.6667, 0.48], ["C", 0.8333, 0.0, 0.48], ["C", 0.6667, 0.1667, 0.48], ["C", 0.8333, 0.5, 0.48], ["C", 0.0, 0.8333, 0.48], ["C", 0.0, 0.3333, 0.48], ["Si", 0.1667, 0.6667, 0.4384], ["Si", 0.3333, 0.0, 0.4384], ["Si", 0.1667, 0.1667, 0.4384], ["Si", 0.3333, 0.5, 0.4384], ["Si", 0.5, 0.8333, 0.4384], ["Si", 0.5, 0.3333, 0.4384], ["Si", 0.6667, 0.6667, 0.4384], ["Si", 0.8333, 0.0, 0.4384], ["Si", 0.6667, 0.1667, 0.4384], ["Si", 0.8333, 0.5, 0.4384], ["Si", 0.0, 0.8333, 0.4384], ["Si", 0.0, 0.3333, 0.4384], ["C", 1.0, 0.5, 0.4246], ["C", 0.1667, 0.8333, 0.4246], ["C", 0.0, 0.0, 0.4246], ["C", 0.1667, 0.3333, 0.4246], ["C", 0.3333, 0.6667, 0.4246], ["C", 0.3333, 0.1667, 0.4246], ["C", 0.5, 0.5, 0.4246], ["C", 0.6667, 0.8333, 0.4246], ["C", 0.5, 1.0, 0.4246], ["C", 0.6667, 0.3333, 0.4246], ["C", 0.8333, 0.6667, 0.4246], ["C", 0.8333, 0.1667, 0.4246], ["Si", 1.0, 0.5, 0.3828], ["Si", 0.1667, 0.8333, 0.3828], ["Si", 0.0, 0.0, 0.3828], ["Si", 0.1667, 0.3333, 0.3828], ["Si", 0.3333, 0.6667, 0.3828], ["Si", 0.3333, 0.1667, 0.3828], ["Si", 0.5, 0.5, 0.3828], ["Si", 0.6667, 0.8333, 0.3828], ["Si", 0.5, 1.0, 0.3828], ["Si", 0.6667, 0.3333, 0.3828], ["Si", 0.8333, 0.6667, 0.3828], ["Si", 0.8333, 0.1667, 0.3828], ["C", 0.1667, 0.6667, 0.3688], ["C", 0.3333, 0.0, 0.3688], ["C", 0.1667, 0.1667, 0.3688], ["C", 0.3333, 0.5, 0.3688], ["C", 0.5, 0.8333, 0.3688], ["C", 0.5, 0.3333, 0.3688], ["C", 0.6667, 0.6667, 0.3688], ["C", 0.8333, 0.0, 0.3688], ["C", 0.6667, 0.1667, 0.3688], ["C", 0.8333, 0.5, 0.3688], ["C", 0.0, 0.8333, 0.3688], ["C", 0.0, 0.3333, 0.3688], ["H", 0.1667, 0.6667, 0.3452], ["H", 0.3333, 0.0, 0.3452], ["H", 0.1667, 0.1667, 0.3452], ["H", 0.3333, 0.5, 0.3452], ["H", 0.5, 0.8333, 0.3452], ["H", 0.5, 0.3333, 0.3452], ["H", 0.6667, 0.6667, 0.3452], ["H", 0.8333, 0.0, 0.3452], ["H", 0.6667, 0.1667, 0.3452], ["H", 0.8333, 0.5, 0.3452], ["H", 0.0, 0.8333, 0.3452], ["H", 0.0, 0.3333, 0.3452], ["Si", 0.9994, 0.4988, 0.0], ["Si", 0.1671, 0.8288, 0.9979], ["Si", 0.9986, 0.9996, 0.9975], ["Si", 0.1623, 0.3278, 0.9997], ["Si", 0.3368, 0.6663, 0.9986], ["Si", 0.3336, 0.165, 0.9994], ["Si", 0.5014, 0.4983, 0.0008], ["Si", 0.6684, 0.8315, 0.9999], ["Si", 0.4981, 0.9945, 0.0], ["Si", 0.6676, 0.3359, 0.0019], ["Si", 0.8376, 0.6677, 0.0022], ["Si", 0.8321, 0.1634, 0.0014], ["C", 0.1689, 0.6641, 0.0133], ["C", 0.3325, 0.997, 0.0127], ["C", 0.1677, 0.1655, 0.0134], ["C", 0.3317, 0.4973, 0.0124], ["C", 0.5008, 0.8314, 0.0137], ["C", 0.4998, 0.3313, 0.0146], ["C", 0.6685, 0.6653, 0.0143], ["C", 0.8321, 0.9976, 0.0144], ["C", 0.6647, 0.1655, 0.0129], ["C", 0.8341, 0.4983, 0.0151], ["C", 0.004, 0.8355, 0.0133], ["C", 0.9995, 0.3327, 0.0137], ["Si", 0.1674, 0.6664, 0.0551], ["Si", 0.3322, 0.9988, 0.055], ["Si", 0.1668, 0.1662, 0.0551], ["Si", 0.3324, 0.4993, 0.0551], ["Si", 0.4999, 0.833, 0.0554], ["Si", 0.4997, 0.3329, 0.0559], ["Si", 0.6673, 0.6667, 0.0557], ["Si", 0.8331, 0.999, 0.0555], ["Si", 0.6659, 0.1661, 0.0555], ["Si", 0.8334, 0.4996, 0.0562], ["Si", 0.0014, 0.8347, 0.0551], ["Si", 0.0005, 0.3336, 0.0556], ["C", 0.1667, 0.5, 0.0694], ["C", 0.3333, 0.8333, 0.0694], ["C", 0.1667, 1.0, 0.0694], ["C", 0.3333, 0.3333, 0.0694], ["C", 0.5, 0.6667, 0.0694], ["C", 0.5, 0.1667, 0.0694], ["C", 0.6667, 0.5, 0.0694], ["C", 0.8333, 0.8333, 0.0694], ["C", 0.6667, 1.0, 0.0694], ["C", 0.8333, 0.3333, 0.0694], ["C", 0.0, 0.6667, 0.0694], ["C", 0.0, 0.1667, 0.0694], ["Si", 0.1667, 0.5, 0.1112], ["Si", 0.3333, 0.8333, 0.1112], ["Si", 0.1667, 1.0, 0.1112], ["Si", 0.3333, 0.3333, 0.1112], ["Si", 0.5, 0.6667, 0.1112], ["Si", 0.5, 0.1667, 0.1112], ["Si", 0.6667, 0.5, 0.1112], ["Si", 0.8333, 0.8333, 0.1112], ["Si", 0.6667, 1.0, 0.1112], ["Si", 0.8333, 0.3333, 0.1112], ["Si", 0.0, 0.6667, 0.1112], ["Si", 0.0, 0.1667, 0.1112], ["C", 0.1667, 0.6667, 0.1251], ["C", 0.3333, 0.0, 0.1251], ["C", 0.1667, 0.1667, 0.1251], ["C", 0.3333, 0.5, 0.1251], ["C", 0.5, 0.8333, 0.1251], ["C", 0.5, 0.3333, 0.1251], ["C", 0.6667, 0.6667, 0.1251], ["C", 0.8333, 0.0, 0.1251], ["C", 0.6667, 0.1667, 0.1251], ["C", 0.8333, 0.5, 0.1251], ["C", 0.0, 0.8333, 0.1251], ["C", 0.0, 0.3333, 0.1251], ["Si", 0.1667, 0.6667, 0.1668], ["Si", 0.3333, 0.0, 0.1668], ["Si", 0.1667, 0.1667, 0.1668], ["Si", 0.3333, 0.5, 0.1668], ["Si", 0.5, 0.8333, 0.1668], ["Si", 0.5, 0.3333, 0.1668], ["Si", 0.6667, 0.6667, 0.1668], ["Si", 0.8333, 0.0, 0.1668], ["Si", 0.6667, 0.1667, 0.1668], ["Si", 0.8333, 0.5, 0.1668], ["Si", 0.0, 0.8333, 0.1668], ["Si", 0.0, 0.3333, 0.1668], ["C", 1.0, 0.5, 0.1806], ["C", 0.1667, 0.8333, 0.1806], ["C", 0.0, 0.0, 0.1806], ["C", 0.1667, 0.3333, 0.1806], ["C", 0.3333, 0.6667, 0.1806], ["C", 0.3333, 0.1667, 0.1806], ["C", 0.5, 0.5, 0.1806], ["C", 0.6667, 0.8333, 0.1806], ["C", 0.5, 1.0, 0.1806], ["C", 0.6667, 0.3333, 0.1806], ["C", 0.8333, 0.6667, 0.1806], ["C", 0.8333, 0.1667, 0.1806], ["Si", 1.0, 0.5, 0.2224], ["Si", 0.1667, 0.8333, 0.2224], ["Si", 0.0, 0.0, 0.2224], ["Si", 0.1667, 0.3333, 0.2224], ["Si", 0.3333, 0.6667, 0.2224], ["Si", 0.3333, 0.1667, 0.2224], ["Si", 0.5, 0.5, 0.2224], ["Si", 0.6667, 0.8333, 0.2224], ["Si", 0.5, 1.0, 0.2224], ["Si", 0.6667, 0.3333, 0.2224], ["Si", 0.8333, 0.6667, 0.2224], ["Si", 0.8333, 0.1667, 0.2224], ["C", 0.1667, 0.6667, 0.2363], ["C", 0.3333, 0.0, 0.2363], ["C", 0.1667, 0.1667, 0.2363], ["C", 0.3333, 0.5, 0.2363], ["C", 0.5, 0.8333, 0.2363], ["C", 0.5, 0.3333, 0.2363], ["C", 0.6667, 0.6667, 0.2363], ["C", 0.8333, 0.0, 0.2363], ["C", 0.6667, 0.1667, 0.2363], ["C", 0.8333, 0.5, 0.2363], ["C", 0.0, 0.8333, 0.2363], ["C", 0.0, 0.3333, 0.2363], ["H", 0.1667, 0.6667, 0.26], ["H", 0.3333, 0.0, 0.26], ["H", 0.1667, 0.1667, 0.26], ["H", 0.3333, 0.5, 0.26], ["H", 0.5, 0.8333, 0.26], ["H", 0.5, 0.3333, 0.26], ["H", 0.6667, 0.6667, 0.26], ["H", 0.8333, 0.0, 0.26], ["H", 0.6667, 0.1667, 0.26], ["H", 0.8333, 0.5, 0.26], ["H", 0.0, 0.8333, 0.26], ["H", 0.0, 0.3333, 0.26], ["Si", 0.9667, 0.1449, 0.9492], ["Si", 0.9926, 0.6576, 0.9498], ["O", 0.6337, 0.3035, 0.6408], ["O", 0.3553, 0.3606, 0.6896], ["Hf", 0.5662, 0.6793, 0.9314], ["O", 0.4803, 0.4798, 0.6396], ["O", 0.6997, 0.4596, 0.7446], ["O", 0.992, 0.8148, 0.697], ["Hf", 0.514, 0.1467, 0.9353], ["Hf", 0.552, 0.8623, 0.6703], ["Si", 0.6141, 0.28, 0.8738], ["O", 0.6028, 0.7621, 0.7889], ["Si", 0.5821, 0.4111, 0.7181], ["Hf", 0.8354, 0.1998, 0.8831], ["Hf", 0.5748, 0.9258, 0.7755], ["N", 0.9928, 0.015, 0.9609], ["N", 0.4284, 0.2959, 0.7377], ["N", 0.6674, 0.2148, 0.9033], ["Si", 0.1735, 0.6975, 0.6557], ["O", 0.572, 0.0397, 0.6931], ["O", 0.4014, 0.7989, 0.7526], ["O", 0.9431, 0.1714, 0.9152], ["O", 0.383, 0.5112, 0.9133], ["O", 0.7864, 0.6617, 0.8353], ["Hf", 0.2257, 0.4467, 0.7899], ["O", 0.5227, 0.8271, 0.9074], ["O", 0.0246, 0.3567, 0.866], ["O", 0.1486, 0.5737, 0.7642], ["O", 0.0258, 0.8597, 0.8673], ["N", 0.1592, 0.7987, 0.9596], ["O", 0.5005, 0.3239, 0.9211], ["O", 0.2101, 0.1777, 0.9028], ["Hf", 0.8013, 0.4698, 0.828], ["O", 0.8531, 0.1894, 0.6427], ["O", 0.1702, 0.2501, 0.8096], ["N", 0.5818, 0.1174, 0.751], ["O", 0.2006, 0.0504, 0.8366], ["N", 0.5059, 0.4938, 0.9631], ["N", 0.4395, 0.2032, 0.862], ["Hf", 0.3118, 0.0744, 0.745], ["O", 0.3878, 0.1488, 0.7883], ["Si", 0.0689, 0.7368, 0.7162], ["Hf", 0.366, 0.2531, 0.8229], ["Hf", 0.1363, 0.5617, 0.8619], ["N", 0.0572, 0.294, 0.7612], ["N", 0.8411, 0.2281, 0.7145], ["O", 0.429, 0.9053, 0.8044], ["Si", 0.3352, 0.3471, 0.6549], ["O", 0.4999, 0.9951, 0.6407], ["O", 0.3241, 0.6991, 0.6428], ["O", 0.64, 0.5534, 0.6971], ["Si", 0.6145, 0.4487, 0.9444], ["O", 0.6634, 0.3461, 0.9637], ["O", 0.9642, 0.5733, 0.7249], ["Hf", 0.2472, 0.0477, 0.8812], ["O", 0.5382, 0.7324, 0.8517], ["O", 0.9443, 0.9389, 0.8135], ["O", 0.214, 0.5993, 0.8187], ["O", 0.3113, 0.0533, 0.6978], ["Hf", 0.8831, 0.0603, 0.7222], ["O", 0.7422, 0.8955, 0.6978], ["Hf", 0.0136, 0.0999, 0.7833], ["Hf", 0.3194, 0.7961, 0.9316], ["O", 0.9636, 0.6511, 0.915], ["N", 0.1647, 0.8417, 0.6437], ["O", 0.728, 0.0042, 0.8663], ["O", 0.4491, 0.7003, 0.6962], ["O", 0.8285, 0.662, 0.6413], ["N", 0.6612, 0.8035, 0.6436], ["O", 0.1729, 0.8353, 0.7437], ["Hf", 0.7614, 0.7296, 0.6742], ["O", 0.9886, 0.5107, 0.9637], ["O", 0.3493, 0.1753, 0.9632], ["O", 0.8061, 0.0166, 0.7644], ["N", 0.1814, 0.3427, 0.6427], ["N", 0.0583, 0.1488, 0.6934], ["O", 0.842, 0.1691, 0.9654], ["Hf", 0.2354, 0.7632, 0.7893], ["O", 0.9932, 0.9849, 0.6407], ["O", 0.6901, 0.4585, 0.8721], ["O", 0.7212, 0.7776, 0.8936], ["O", 0.6973, 0.5841, 0.9225], ["Hf", 0.1332, 0.0062, 0.6714], ["N", 0.8278, 0.3905, 0.7877], ["Si", 0.047, 0.8957, 0.8312], ["O", 0.7286, 0.2735, 0.8485], ["Hf", 0.2969, 0.6261, 0.725], ["O", 0.3549, 0.6763, 0.9619], ["O", 0.1856, 0.7155, 0.6925], ["O", 0.3524, 0.9895, 0.9111], ["Hf", 0.5967, 0.6429, 0.8209], ["O", 0.3404, 0.4975, 0.7508], ["Hf", 0.3087, 0.3276, 0.9333], ["Si", 0.6608, 0.1683, 0.7174], ["O", 0.0967, 0.8, 0.811], ["O", 0.97, 0.5849, 0.8561], ["Hf", 0.944, 0.4056, 0.7507], ["O", 0.1398, 0.3087, 0.9618], ["N", 0.1259, 0.0853, 0.7485], ["O", 0.5914, 0.402, 0.812], ["O", 0.6162, 0.2867, 0.7002], ["Hf", 0.2248, 0.2977, 0.727], ["Hf", 0.4877, 0.1496, 0.6661], ["Hf", 0.0169, 0.2977, 0.6724], ["O", 0.041, 0.5328, 0.644], ["Hf", 0.6083, 0.3044, 0.7741], ["O", 0.3987, 0.4697, 0.8152], ["Hf", 0.8366, 0.6648, 0.8845], ["Si", 0.6256, 0.8433, 0.8784], ["N", 0.3218, 0.1779, 0.644], ["O", 0.8548, 0.6586, 0.9664], ["O", 0.146, 0.4382, 0.7053], ["O", 0.4913, 0.9888, 0.963], ["O", 0.6602, 0.8161, 0.9643], ["O", 0.2235, 0.6761, 0.8975]]}, "definitions": "The barrier for holes is the channel's valence edge less the insulator's, and that for electrons is the insulator's conduction edge less the channel's. By our own rule, the glass's valence edge passes over one filled level for every 20 anions, which in oxides usually puts it 0.2 to 0.7 eV under the highest, and with nitrogen can put it further. Its conduction edge passes over up to as many empty levels that are spread over fewer than ten atoms.", "run_times": ["r²SCAN and HSE06 on the channel's crystal (8 atoms): 8 s on 16 vCPUs (Intel Xeon).", "melt, quench and vibrations of the glass with PET-MAD, 6 runs (104 atoms): 2,120 to 2,513 s each on 4 vCPUs (AMD EPYC).", "r²SCAN relaxation of the glass in the DFT code, 6 runs (104 atoms): 270 to 1,382 s each on 16 vCPUs (Intel Xeon).", "levels of the glass in the DFT code, once with HSE06 and twice with dielectric-dependent PBE0, 6 runs (104 atoms): 652 to 1,276 s each on 16 vCPUs (Intel Xeon).", "melt and quench of the insulator on the channel with PET-MAD, 10 runs (283 atoms): 1,268 to 1,896 s each on 16 vCPUs (AMD EPYC).", "r²SCAN relaxation of the stack in the DFT code, 10 runs (379 atoms): 259 to 612 s each on 16 vCPUs (Intel Xeon)."]}